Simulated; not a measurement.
{"formula": "YNbRu2", "space_group": "Fm-3m", "property": "optical response and colour of a metal", "method": {"name": "r²SCAN", "program": "dft", "known_error": "In our tests on 21 metals, its reflectance near 633 nm missed the measured one by 4 percentage points in the median, but by 19 to 28 in copper, TiN and AuAl₂, and in an earlier test by 38 in VN."}, "notes": ["The spectrum is that of independent particles, without local fields or spin–orbit coupling. The free electrons' damping isn't calculated, but taken as 0.1 eV. The transitions between bands are smeared by 0.1 eV, and their lifetimes, which would smooth peaks and dips, are left out.", "A reflectance is a flat surface's at normal incidence, and the colour is that of its mirror reflection in daylight. They and ε are means over polarisations. The film is free-standing and has that mean ε, and the sunlight is AM1.5G. The sphere is far smaller than the wavelength, and a value for a range is a mean over photon energy. The dip is the lowest clear local minimum from 390 to 750 nm, and its place is only rough.", "The lowest plasmon is taken as the first energy at which ε₁ rises through zero with an ε₂ under 2, or under 5 if that zero is sharp. The strongest peak of energy loss can lie far higher. Over 8 eV ε₁ often grazes zero, so the plasmon can be many eV wide, and another zero could have counted. Its energy hasn't been tested against measurement."], "values": {"unscreened_plasma_energy_of_free_electrons_eV": 2.76, "lowest_plasmon_eV": 13.0, "interband_onset_eV": null, "reflectance_percent": {"450 nm": 49, "550 nm": 54, "633 nm": 55, "650 nm": 57}, "permittivity_at_633_nm": {"ε1": 0.99, "ε2": 23}, "dip_in_reflectance": {"wavelength_nm": 430, "reflectance_percent": 49}, "interband_ε2": {"0.5 eV": 105, "0.75 eV": 59, "1 eV": 38, "1.25 eV": 38, "1.5 eV": 43, "2 eV": 23, "3 eV": 20, "5 eV": 9.6}, "colour_CIELAB": {"L*": 78, "a*": -1, "b*": 4, "C*": 4}, "sunlight_absorbed_by_an_opaque_piece_percent": 41, "daylight_through_a_10_nm_film_percent": 19, "absorption_of_a_small_sphere_in_water_um2_per_um3": {"400 to 700 nm": 11, "700 to 1350 nm": 3.5}, "mean_interband_ε2_from_800_to_2500_nm": 52}, "structure": {"cell": {"a": 6.522}, "sites": [["Y", "4a", 0, 0, 0], ["Nb", "4b", 0.5, 0.5, 0.5], ["Ru", "8c", 0.25, 0.25, 0.25]], "relaxed_in": "r²SCAN", "starting_structure": "a calculated one from the Open Quantum Materials Database"}, "ground_state": {"method": "r²SCAN", "program": "dft", "energy_above_hull_meV_per_atom": 68, "magnetic_order": "none"}, "notes_on_the_results": {"notes": ["The mean ε₁ first rises through zero at 0.24 eV, but with an ε₂ of 160 that is too damped to count as a plasmon. The lowest zero that is sharp, or has little loss, is the plasmon at 13.00 eV.", "Up to 8 eV, the mean ε₂ of the transitions between bands has a local peak of 28 at 3.4 eV. It is already over 1 at 0.3 eV, the lowest energy that is looked at, so no onset is given. A clear window, in which it stays under 1 just above the plasmon, is looked for only where the plasmon lies under 5 eV.", "The absorption of a small sphere of it in water has no strong, clear peak between 0.5 and 5 eV, but rises to 44 μm² per μm³ by 5 eV. The sphere's plasmon needs ε₁ near −3.5 and a small ε₂.", "The remaining notes are on the crystal's structure and ground state.", "The crystal lies 68 meV per atom above another structure of this formula, one from OQMD in space group P4/mmm."]}, "run_times": {"this_property": ["r²SCAN single point with independent-particle optics (4 atoms, 1,024 k-points, 70 bands, k·p interpolation between the k-points): 27 s on 4 vCPUs (Intel Xeon)."]}}